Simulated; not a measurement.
{"molecule": "Sn(CH2tBu)Cl3", "what": "The cross section and rate for the ionisation of trichloro(neopentyl)tin by electrons, with its polarisability, in the gas", "formula": "C5H11Cl3Sn", "ligands": {"CH2tBu": "neopentyl"}, "about": "Each species is calculated as one molecule in vacuum, in its lowest form found. Molecules are chosen to fill series, and some have never been made.", "series": ["The ions of M(CH2tBu)Cl3, in the gas", "The ions of SnCl3X, in the gas"], "method": {"structure": "The lowest form found of the neutral, a singlet, from starts that the learned potential OrbMol-v2 proposed. It was relaxed in ωB97X-D3(BJ), in PySCF.", "cross_section": "The binary-encounter-Bethe (BEB) model of Kim and Rudd (Phys. Rev. A 50, 3954), a formula with no fitted constant, on the binding and kinetic energies of Hartree–Fock orbitals from PySCF 2.15.1. Those are in def2-TZVP. The level with the largest share (95%) of the orbital that ωB97X-D3(BJ)'s ion lacks is moved to ωB97M-V's vertical ionisation energy, as is any that lies above that, and the others keep Hartree–Fock's energies, which are often too deep. The rates depend strongly on those levels, so they're rougher than the peak. It's the total over all the ions that a collision gives, but leaves out excitation followed by autoionisation. Orbitals of like energies are listed together. Atoms beyond Ne have that basis uncontracted, and SBKJC core potentials, after Huo and Kim (Chem. Phys. Lett. 319, 576). Ionisation from those cores is left out.", "on_G₀W₀'s_levels": "The same sum, on ωB97X-D3(BJ)'s orbitals in that basis, with their binding energies from PySCF's G₀W₀ (density-fitted, by analytic continuation), and with no level moved. Each estimates a band of the photoelectron spectrum, without spin–orbit coupling, though beyond about 20 eV a real band often breaks up into satellites. Levels that DFT puts deeper than 40 eV only keep DFT's energies, and are marked so. A level's make-up is Löwdin's, in the free atoms' orbitals.", "dipole_and_polarisability": "ωB97M-V without its VV10 term, in PySCF, with all electrons in x2c-TZVPPall and diffuse functions. The polarisability is the electronic part alone, from the dipole in small static fields."}, "checks_against_measurements": ["On 13 measured peak cross sections of main-group molecules (etchants, CO2 and halides of Si, Ga, Ge and Sn), BEB on Hartree–Fock's levels is off by a mean of 1.54 Å² (20.6%), and it misses the limits that were set beforehand (20% in values, 50% in their differences, and 85% of those with the right sign). Its mean signed error is -9.8%, and its largest is 3.71 Å². Its differences between related molecules are 38% off, and 10 of the 11 that are clearly not zero have the right sign. On those 13, BEB on G₀W₀'s levels is off by 22.7%, and misses the limits too. On 7 more (alcohols, oxides of nitrogen and C2H2), which are too few to judge, the two are off by 12.5% and 20.6%, or 16.1% and 19.5% with a rough value for SiMe4.", "The rates, and the cross sections away from the peak, aren't checked.", "On 240 measured photoelectron bands up to 20 eV, of 50 small closed-shell molecules with no metal (matched in order), G₀W₀ is off by a mean of 0.24 eV (1.6%) and at most 1.0 eV, which passes the limit of 3% that was set beforehand. On 58 measured first bands of closed shells, many with heavy atoms, G₀W₀ is off by a mean of 0.15 eV (1.3%) and at most 0.5 eV, which passes the limit of 3% that was set beforehand. Radicals' aren't checked.", "On 16 measured polarisabilities (of hydrides, halides, three metallocenes and OsO4), ωB97M-V is off by a mean of 0.31 Å³ (3.6%), which passes the limit of 6% that was set beforehand, as do its trends. It had no case like this one, so this counts as unchecked."], "vertical_ionisation_energy_eV": {"ωB97M-V": 10.47, "PBE0-D3(BJ)": 10.11, "r²SCAN-D4": 9.83, "B2GP-PLYP-D3(BJ)": 10.39}, "Hartree–Fock_orbitals_[binding_eV,kinetic_eV,electrons]": [[11.4, 28.8, 2, "moved to the ionisation energy"], [12.5, 24.2, 6], [12.9, 24.1, 4], [13.2, 32.3, 4], [13.6, 24.6, 2], [13.7, 28.6, 2], [14.2, 22.4, 4], [14.6, 27.2, 4], [15.3, 25.8, 2], [15.9, 25.1, 2], [16.7, 24.7, 2], [17.5, 25.1, 4], [18.1, 18.3, 2], [20.7, 33.9, 2], [25.9, 34.3, 6], [29.2, 14.6, 4], [30.0, 14.0, 2], [30.8, 33.4, 2], [306.0, 435.9, 10]], "BEB_cross_section_Å²": {"12 eV": 0.194, "15 eV": 2.17, "20 eV": 7.91, "30 eV": 16.2, "50 eV": 23.2, "70 eV": 24.5, "100 eV": 23.8, "200 eV": 18.6, "500 eV": 10.7, "1000 eV": 6.47}, "its_peak": {"eV": 73, "Å²": 24.6}, "BEB_rate_coefficient_for_Maxwellian_electrons_m³_per_s": {"kT = 2 eV": {"value": 3.1e-16, "with_the_methods'_highest_and_lowest_ionisation_energies": [3.1e-16, 3.5e-16]}, "kT = 3 eV": {"value": 3.3e-15, "with_the_methods'_highest_and_lowest_ionisation_energies": [3.3e-15, 3.6e-15]}, "kT = 5 eV": {"value": 2.7e-14, "with_the_methods'_highest_and_lowest_ionisation_energies": [2.7e-14, 2.8e-14]}, "kT = 10 eV": {"value": 1.6e-13, "with_the_methods'_highest_and_lowest_ionisation_energies": [1.6e-13, 1.6e-13]}}, "on_G₀W₀'s_levels": {"G₀W₀_levels_[binding_eV,kinetic_eV,electrons,make-up]": [[10.8, 29.8, 2, "45% C 2p, 43% Cl 3p"], [11.7, 24.5, 6, "96% Cl 3p"], [12.1, 24.0, 4, "90% Cl 3p"], [12.3, 33.2, 4, "64% C 2p, 20% H 1s"], [12.7, 30.0, 2, "51% C 2p, 26% Cl 3p"], [12.8, 24.3, 2, "43% Cl 3p, 30% C 2p"], [13.4, 26.5, 2, "36% C 2p, 32% Cl 3p"], [13.5, 24.3, 4, "48% Cl 3p, 24% C 2p"], [13.8, 25.7, 2, "39% C 2p, 28% Cl 3p"], [14.4, 26.0, 2, "58% C 2p, 31% H 1s"], [14.9, 25.3, 2, "58% C 2p, 31% H 1s"], [15.6, 25.5, 2, "58% C 2p, 23% H 1s"], [16.2, 25.6, 4, "67% C 2p, 26% H 1s"], [16.8, 18.8, 2, "35% Cl 3p, 24% Sn 5s"], [18.6, 34.0, 2, "39% C 2p, 26% H 1s"], [22.8, 35.0, 6, "47% C 2s, 30% H 1s"], [24.6, 14.7, 4, "89% Cl 3s"], [25.4, 15.4, 2, "73% Cl 3s"], [26.4, 32.4, 2, "60% C 2s"], [280.1, 435.5, 10, "99% C 1s", "DFT's"]], "BEB_cross_section_Å²": {"12 eV": 0.238, "15 eV": 3.36, "20 eV": 10.1, "30 eV": 19.4, "50 eV": 26.6, "70 eV": 27.8, "100 eV": 26.6, "200 eV": 20.6, "500 eV": 11.8, "1000 eV": 7.07}, "its_peak": {"eV": 70, "Å²": 27.8}, "BEB_rate_coefficient_for_Maxwellian_electrons_m³_per_s": {"kT = 2 eV": 4.4e-16, "kT = 3 eV": 4.5e-15, "kT = 5 eV": 3.4e-14, "kT = 10 eV": 1.9e-13}, "agreement": "Its first level, at 10.80 eV, is 3% above ωB97M-V's vertical ionisation energy without its spin–orbit shift. Its peak is 13% above that on Hartree–Fock's levels, and its rate at kT = 3 eV is 36% above theirs."}, "in_ωB97M-V": {"dipole_moment_D": 4.2, "mean_polarisability_Å³": 21.1}, "atoms_in_ωB97X-D3(BJ)_Å": "Sn 0.000 0.000 0.000; C 1.920 0.991 -2.914; C 1.557 -0.478 -2.659; C 0.161 -0.780 -3.224; C 2.593 -1.385 -3.344; C 1.596 -0.776 -1.148; H 1.209 1.678 -2.428; H 1.908 1.209 -3.994; H 2.930 1.219 -2.535; H -0.598 -0.085 -2.825; H -0.157 -1.807 -2.982; H 0.152 -0.669 -4.319; H 3.601 -1.218 -2.930; H 2.633 -1.179 -4.426; H 2.341 -2.449 -3.210; H 1.533 -1.860 -0.955; H 2.523 -0.411 -0.681; Cl -0.906 2.033 -0.586; Cl -1.779 -1.462 0.045; Cl 0.673 0.252 2.189", "run_times": ["ωB97X-D3(BJ) relaxations of a neutral species, with its vibrations, and its single points in four functionals and with spin–orbit coupling, and its ions at that structure, its Hartree–Fock orbitals and its dipole in small fields, in PySCF (20 atoms): 989 s on 16 vCPUs (AMD EPYC).", "ωB97X-D3(BJ) single points of a neutral and its cation, with the neutral's Hartree–Fock orbitals and G0W0 levels, in PySCF (20 atoms): 276 s on 16 vCPUs (Intel Xeon)."]}